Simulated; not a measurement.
{"formula": "Ca2Al2O5", "space_group": "Ima2", "property": "point defect", "of": {"defect": "interstitial Ca"}, "method": {"name": "r²SCAN supercell at one k-point, searched from several starting structures in PBEsol, relaxed in VASP, given its energies by single points in our DFT code, corrected for its size, and set against HSE06's band edges, with VASP's changes of energy in a larger supercell of 216 atoms", "program": "VASP 6.6.1 for the supercells' structures, with our DFT code for their energies, our DFT code for the band edges and the permittivity, and pydefect 0.10.1 for the correction", "known_error": "This sort of defect wasn't checked systematically, but donors' levels deeper than 0.1 eV were 0.4 eV from measured ones on average, and anion vacancies' 0.6 eV; formation energies were 0.5 eV off for Schottky and Frenkel pairs, nearly all in halides, and a like calculation of neutral oxygen vacancies was 0.8 eV off; those tests had no larger supercell. All those tests but the oxygen vacancies' had VASP's energies for the supercells, and not our DFT code's. The cells weren't relaxed again in our DFT code, which would usually change the energies only slightly."}, "notes": ["Charges from +2 to 0 were calculated, in a supercell of 90 atoms whose images lie 11.0 Å apart. There, at one mean-value k-point, away from Γ, VASP relaxed 20 defect structures with PBEsol, and then, with r²SCAN, the best at each charge that the defect held. A relaxation stops, often at its first step in the second functional, once it is predicted to gain under 4 meV more in the first or 8 meV in the second, and that gain is counted. One that runs out of steps may have up to 50 meV left. The size correction (after Kumagai and Oba) uses a static permittivity of 9.8 to 14.3 by axis.", "Only its likeliest places were calculated, so a lower one may have been missed. Only the nearest neighbours are listed, so longer bonds may be left out. HSE06 often makes so wide a gap too narrow, by a few tenths of an eV or, in the widest, by over 2 eV, so levels may lie further from one edge or both than is given, and one just inside the true gap may be missed. The edges' error also passes into the formation energies of charged states, and of those with a shallow or localised carrier.", "The remaining notes are on the crystal's structure and ground state.", "The measured crystal that matches it was made under high pressure, and may be only metastable at normal pressure.", "The gap in r²SCAN is typically 20 to 30% too narrow, by our tests."], "caution": "Some of these results are doubtful; see the notes after them.", "values": {"host_band_gap_eV": 5.3, "stable_charges": [2, 0], "further_charges_may_be_stable": true, "transition_levels": [{"charges": "+2/0", "above_valence_band_eV": 4.55, "below_conduction_band_eV": 0.75}], "formation_energy_with_fermi_level_at_valence_band_top_eV": {"+2": -2.95, "0": 6.14}, "formation_energy_with_fermi_level_in_mid_gap_eV": 2.35, "growth_for_these_energies": {"favours_the_defect": "most", "chemical_potentials_from_elements_at_0_K_eV": {"Ca": -0.88}, "in_equilibrium_with": ["solid CaO from the Materials Project", "solid CaAl₂ from the Materials Project"]}, "opposite_growth": {"chemical_potentials_from_elements_at_0_K_eV": {"Ca": -5.37}, "in_equilibrium_with": ["O₂ gas at 1000 K and 1 bar", "solid Ca₅Al₆O₁₄ from the Materials Project"], "adds_to_formation_energy_eV": 4.5}}, "structure": {"cell": {"a": 14.374, "b": 5.404, "c": 5.228}, "sites": [["Ca", "8c", 0.1074, 0.0245, 0], ["Al", "4a", 0, 0, 0.4936], ["Al", "4b", 0.25, 0.5744, 0.0427], ["O", "4b", 0.25, 0.6365, 0.3791], ["O", "8c", 0.0104, 0.7477, 0.2447], ["O", "8c", 0.1412, 0.0562, 0.4792]], "relaxed_in": "r²SCAN", "starting_structure": "a measured one from the Crystallography Open Database"}, "ground_state": {"method": "r²SCAN", "program": "our DFT code", "energy_above_hull_meV_per_atom": 0, "magnetic_order": "none"}, "notes_on_the_results": {"notes": ["Aligned by the mean electrostatic potential, HSE06's valence-band top lies 0.80 eV below r²SCAN's, and its conduction-band bottom 0.18 eV above r²SCAN's, whose gap is 4.33 eV with the supercell's settings. Unless it is said below, a deep level stays put while those edges move, so its depth changes by that edge's shift.", "The formation energies and levels are from single points in our DFT code with r²SCAN, at the same k-point, on the structures that VASP relaxed: the perfect cell's and the defect's at charges of +2, +1 and 0. The elements' energies are our DFT code's too, as the chemical potentials are. The structures, the spins, the orbitals that decide which states count, the trapped electron's binding and the changes in the larger supercell are VASP's. So are r²SCAN's own gap and band edges above.", "With r²SCAN, VASP also relaxed the states that are stable or nearly so in a larger supercell, of 216 atoms whose images lie 14.4 Å apart, and corrected them likewise. That changed their energies by −0.03 eV at +2 and +0.09 eV at 0. The results include those changes, while the structures and any other state's energy are the first cell's. Counting from the valence-band top, the first cell alone gave (+2/0) unsettled at 4.49 eV.", "The level (+2/0) is where those two charges cross, but the charge +1 may be stable between them, since the search for a trapped electron found only one that has at most a quarter of its orbital on any one atom, and whose depth this method can't give. Such a carrier can still be a small polaron that one atom shares with its neighbours. By r²SCAN or r²SCAN+rVV10, with the self-interaction taken out, most that we examined had over two thirds of their orbital on seven atoms. The charge of 0 may not be stable at all, since the state at a charge of +1 may lie lower.", "At a charge of +2, it has 6 O at 2.24 to 2.54 Å and 2 Al at 2.48 to 2.59 Å. At a charge of 0, it has 6 O at 2.23 to 2.46 Å and 2 Al at 2.62 to 2.66 Å, and one O atom has moved 0.8 Å away from it.", "From its element at 0 K, whatever else that would form, it costs 0.88 eV less.", "No run was made at a negative charge, since the search stops where PBEsol shows no level of the defect's own for more electrons, so such a state isn't ruled out.", "These further numbers aren't settled. A state at a charge of +1 isn't counted, since a carrier might trap itself more deeply. If it is counted, then by r²SCAN's own states, at +2, +1 and 0, the metastable (+2/+1) lies 0.72 eV below the conduction-band bottom. At a charge of +1 the search for a trapped electron found one that is bound by 1.24 eV, but only 20% of it lies on its leading atom. The distortion that traps the electron costs 2.38 eV, so that its light would peak at 1.69 eV.", "O₂ is taken as no richer than at 1000 K and 1 bar, and all else is at 0 K. With the Fermi level less than 1.47 eV above the valence-band top its energy is below zero, so it would form until it had pushed the Fermi level back."]}, "run_times": {"this_property": ["Our DFT code, r²SCAN single point, 5 runs: from 12 s (18 atoms, 72 k-points) to 1.9 min (91 atoms, 1 k-point, spin-polarised, charged cell) on 4 vCPUs, summing to 4.4 min.", "Our DFT code, HSE06 single point with band energies (18 atoms, 32 k-points, bands at 2 k-points): 44 s on 16 vCPUs (AMD EPYC).", "Our DFT code, r²SCAN single point with band energies (18 atoms, 128 k-points, bands at 4 k-points): 16 s on 4 vCPUs (AMD EPYC).", "Our DFT code, r²SCAN DFPT Γ-point phonons, permittivity and Born charges with their ground state (18 atoms, 72 k-points, further k-points of its own for the field's response): 36 s on 16 vCPUs (AMD EPYC).", "pydefect, finite-size charge corrections, 23 runs: 2 to 4 s each on 4 vCPUs (AMD EPYC), summing to 65 s.", "Its runs, timed or not, include those on the perfect crystal, and any on an element, but not those behind its hull of competing phases."]}}